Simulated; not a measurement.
{"formula": "Tl2O3", "space_group": "Ia-3", "property": "the gap, split-off energies, and Rashba and valley splittings of an insulator", "method": {"name": "a study of the band edges with spin–orbit coupling, starting from the crystal as relaxed in HSE06", "program": "dft", "settings": {"functional": "r2SCAN"}, "run_in": "r²SCAN with spin–orbit coupling", "as_run": ["The DFT code calculated the crystal again in r²SCAN with spin–orbit coupling, self-consistently and with no atom moved."], "in_general": "The DFT code finds the band edges self-consistently with spin–orbit coupling, on the ground state's structure. A Rashba or other linear coefficient is half the slope at which the spins' branches part, from where time reversal joins them. In r²SCAN, split-off energies lie typically 5% under the measurements in Carrier and Wei (arXiv:cond-mat/0403409). One giant Rashba splitting matches Sakano's photoemission (arXiv:1205.3005). The gaps are too narrow. The DFT code gives the levels and spins. Our own scripts take their differences and slopes, and take the crystal field out of a split-off energy by Hopfield's model."}, "notes": ["The DFT code calculated the crystal again in r²SCAN with spin–orbit coupling, self-consistently and with no atom moved."], "values": {"band_gap_with_spin–orbit_coupling_in_r²SCAN_in_eV": 0, "split-off_energy_of_the_valence_edge_in_r²SCAN_in_eV": null, "spin_splitting_at_the_valence_edge_in_r²SCAN_in_meV": null, "linear_coefficient_of_the_valence_edge's_spin_splitting_in_r²SCAN_in_eV_Å": null, "share_of_Rashba's_pattern_in_the_valence_edge's_spins_in_r²SCAN_in_%": null, "share_of_the_valence_edge's_spins_on_one_axis_in_r²SCAN_in_%": null, "overall_share_of_the_valence_edge's_spins_on_one_axis_in_r²SCAN_in_%": null, "split-off_energy_of_the_conduction_edge_in_r²SCAN_in_eV": null, "spin_splitting_at_the_conduction_edge_in_r²SCAN_in_meV": null, "linear_coefficient_of_the_conduction_edge's_spin_splitting_in_r²SCAN_in_eV_Å": null, "share_of_Rashba's_pattern_in_the_conduction_edge's_spins_in_r²SCAN_in_%": null, "share_of_the_conduction_edge's_spins_on_one_axis_in_r²SCAN_in_%": null, "overall_share_of_the_conduction_edge's_spins_on_one_axis_in_r²SCAN_in_%": null, "valley_splitting_of_the_valence_edge_in_r²SCAN_in_meV": null}, "structure": {"cell": {"a": 10.543}, "sites": [["Tl", "8a", 0, 0, 0], ["Tl", "24d", 0.2832, 0, 0.25], ["O", "48e", 0.0957, 0.1383, 0.6334]], "relaxed_in": "HSE06", "starting_structure": "a measured one from the Crystallography Open Database"}, "notes_on_the_results": {"notes": ["Band gap with the coupling: none, or under 0.05 eV, against none without it. So the crystal has no band edges to tell of in this functional."]}, "run_times": {"this_calculation": ["r²SCAN+SOC single point with band energies (40 atoms, 4×4×4 k-mesh, with a search for the band edges over many further k-points): 28 s on 16 vCPUs (Intel Xeon)."]}}